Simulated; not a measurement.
{"formula": "K2BaMo2O8", "space_group": "R-3m", "property": "Seebeck coefficient against doping and temperature", "of": {"carriers": "holes"}, "method": {"name": "Boltzmann equation at a constant relaxation time, on HSE06's bands with spin–orbit coupling, as our own script fitted them to its levels and r²SCAN's", "program": "The DFT code and BoltzTraP2 26.3.1", "known_error": "In our only tests with gaps over 1 eV in r²SCAN, on three oxides and TiCoSb, whose gaps reach 2.2 eV, it fell short of all 14 measured coefficients, typically by a third."}, "notes": ["BoltzTraP2 interpolated the bands from 53 k-points that symmetry leaves distinct, and misses further points near the edges by about 3 meV.", "Each mass is that of one parabolic band with as many holes and the same conductivity or Seebeck coefficient.", "The values without an axis are for grains of all orientations side by side.", "While one sign of carrier conducts, the coefficient depends on how the relaxation time changes with energy, and not on its length. The second set of values has scattering in proportion to the density of states, which in doped crystals missed measurements by more, nearly always falling short, and sometimes had the wrong sign.", "Doping only moves the Fermi level in the static crystal's bands, which is crude at 10²¹ per cm³. Phonon drag and polarons are left out, and whether the crystal can be so doped or so heated isn't calculated.", "The remaining notes are on the crystal's structure and ground state.", "In a wide-gap oxide of Ti, V, Nb, Ta, Mo or W, the gap in r²SCAN is typically 0 to 15% below the measured edge of absorption, by our tests."], "caution": "Some of these results are doubtful; see the notes after them.", "values": {"net_doping_per_cm3": [1e+18, 1e+19, 1e+20, 1e+21], "seebeck_coefficient_microvolt_per_K": {"300 K": [708, 510, 314, 142], "600 K": [810, 612, 414, 223], "900 K": [864, 665, 467, 272]}, "seebeck_coefficient_with_scattering_by_density_of_states_microvolt_per_K": {"300 K": [646, 448, 251, 68], "600 K": [739, 541, 343, 150], "900 K": [801, 602, 404, 210]}, "seebeck_coefficient_by_axis_microvolt_per_K": {"a": {"300 K": [702, 504, 307, 130], "600 K": [796, 597, 400, 208], "900 K": [850, 651, 453, 258]}, "c": {"300 K": [793, 596, 407, 252], "600 K": [894, 696, 498, 300], "900 K": [918, 720, 522, 322]}}, "conductivity_over_relaxation_time_1e18_per_ohm_m_s": {"300 K": [0.0053, 0.053, 0.52, 4.3], "600 K": [0.0031, 0.031, 0.31, 2.8], "900 K": [0.0021, 0.021, 0.2, 1.9]}, "conductivity_over_relaxation_time_by_axis_1e18_per_ohm_m_s": {"a": {"300 K": [0.0075, 0.075, 0.73, 5.9], "600 K": [0.004, 0.04, 0.4, 3.5], "900 K": [0.0025, 0.025, 0.24, 2.3]}, "c": {"300 K": [0.0011, 0.011, 0.11, 1.2], "600 K": [0.0014, 0.014, 0.14, 1.4], "900 K": [0.0012, 0.012, 0.12, 1.2]}}, "fermi_level_below_the_valence_band_top_eV": {"300 K": [-0.15, -0.09, -0.03, 0.04], "600 K": [-0.38, -0.26, -0.14, -0.01], "900 K": [-0.63, -0.45, -0.27, -0.09]}, "conductivity_mass_in_electron_masses": {"300 K": [5.3, 5.3, 5.4, 6.5], "600 K": [9.0, 9.0, 9.1, 10], "900 K": [14, 14, 14, 15]}, "seebeck_mass_in_electron_masses": {"300 K": [5.3, 5.3, 5.3, 5.6], "600 K": [5.8, 5.8, 5.8, 5.8], "900 K": [5.9, 5.9, 5.9, 5.8]}, "highest_power_factor_over_relaxation_time_1e10_W_per_m_K2_s": {"300 K": 8.8, "600 K": 14, "900 K": 14}, "doping_at_that_power_factor_per_cm3": {"300 K": 1e+21, "600 K": 1e+21, "900 K": 1e+21}, "seebeck_coefficient_at_that_power_factor_microvolt_per_K": {"300 K": 142, "600 K": 223, "900 K": 272}, "gap_of_these_bands_eV": 5.98}, "structure": {"cell": {"a": 5.999, "c": 21.411}, "sites": [["K", "6c", 0, 0, 0.1963], ["Ba", "3a", 0, 0, 0], ["Mo", "6c", 0, 0, 0.4041], ["O", "6c", 0, 0, 0.3217], ["O", "18h", 0.1613, 0.8387, 0.5694]], "relaxed_in": "r²SCAN", "starting_structure": "a calculated one from the Materials Cloud three-dimensional crystals database, as copied in the data set Massive Atomic Diversity"}, "ground_state": {"method": "r²SCAN", "program": "dft", "energy_above_hull_meV_per_atom": 0, "magnetic_order": "none"}, "notes_on_the_results": {"notes": ["The holes are so heavy that they may hop rather than move in bands, which the calculation assumes.", "The bands are r²SCAN's, corrected by a fit to HSE06's own levels at 35 k-points. Near the edges the fit misses a point that is left out of it by about 2 meV, on average.", "The bands have a gap of 5.98 eV, against a gap of 4.89 eV in r²SCAN with spin–orbit coupling.", "Within 0.3 eV of their top, the valence bands have maxima at Γ (one valley), at the zone-boundary point k = (0, 0, 1.5) (one valley, 0.11 eV lower), at the zone-boundary point k = (0, 0, 1.5) (one valley, 0.13 eV lower) and at the zone-boundary point k = (0, 0, 1.5) (one valley, 0.16 eV lower). Here k is in the reciprocal axes of the conventional cell. Valleys with a barrier of under 15 meV between them count as one.", "The highest power factor is sought among the dopings of 10¹⁷ to 10²¹ per cm³ that give the coefficient the carriers' own sign, and leave the Fermi level within 0.5 eV of the gap. At 300, 600 and 900 K it is still rising at one of those limits."]}, "run_times": {"this_property": ["r²SCAN+SOC single point with band energies, 4 runs (13 atoms, 50 k-points): from 7 s (bands at 5 k-points) to 32 s (bands at 28 k-points) on 16 vCPUs (Intel Xeon), summing to 70 s.", "Gaussian-process model of a hybrid's correction to the bands, 3 runs: 1 to 2 s each on 4 vCPUs, summing to 4 s.", "HSE06+SOC single point with band energies, 2 runs (13 atoms, 25 k-points, light settings): 91 s (bands at 12 k-points) and 3.2 min (bands at 18 k-points) on 16 vCPUs (Intel Xeon).", "BoltzTraP2, band interpolation and Boltzmann transport (13 atoms, 17 bands, 53 irreducible k-points): 6 s on 4 vCPUs (AMD EPYC).", "BoltzTraP2, band interpolation and search for valleys (13 atoms, 17 bands, 53 irreducible k-points): 2 s on 4 vCPUs (Intel Xeon).", "Together these used 95 vCPU-minutes."]}}